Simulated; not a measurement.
{"formula": "Bi2CdTcO6", "space_group": "R3", "property": "refractive index and optical absorption", "method": {"name": "r²SCAN by independent particles, moved to HSE06's gap, without excitons, local fields, phonons or spin–orbit coupling", "program": "dft", "known_error": "We have no test on magnets, and in our tests on 54 other crystals with direct gaps over 1.2 eV, it missed the refractive index measured below the gap by 3% on average."}, "notes": ["In a magnet one shift for all transitions is crude, and those within an ion's own shell, which colour many such crystals, are missing. With Bi, spin–orbit coupling could lower the edge by anything from almost nothing to about 1.2 eV, and no value from this spectrum is corrected for that. If p, d or f levels of Bi form a band edge, spin–orbit coupling mixes them, which can brighten a weak or forbidden transition, though not one that parity forbids, and can shrink the spread between polarisations.", "Spin–orbit coupling, which is left out, may change the gap and this spectrum.", "The onsets share the error of HSE06's gap. In our one test on a magnet of a 4d or 5d metal HSE06's gap was about 2 eV wider than the measured one, and in 44 magnetic insulators of 3d metals it missed by 0.7 eV on average.", "The remaining notes are on the crystal's structure and ground state.", "With spin–orbit coupling a gap in r²SCAN is usually too narrow, so it needn't be nearer the real one than the gap without.", "r²SCAN can choose the wrong magnetic order, or give one to a crystal that really has none."], "caution": "Some of these results are doubtful; see the notes after them.", "values": {"refractive_index_at_long_wavelengths": 2.46, "electronic_permittivity": 6.03, "refractive_index_at_589_nm": 2.61, "refractive_index_at_589_nm_by_polarisation": {"across c": 2.64, "along c": 2.53}, "birefringence_at_long_wavelengths": 0.087, "birefringence_at_589_nm": 0.124, "abbe_number": null, "onset_of_direct_absorption_at_1_per_μm_eV": 2.79, "onset_above_band_gap_eV": 0.25, "onset_of_direct_absorption_at_10_per_μm_eV": 3.05, "direct_absorption_at_589_nm_per_μm": 0, "efficiency_of_an_ideal_solar_cell_0.5_μm_thick_by_direct_absorption_percent": 7.4}, "structure": {"cell": {"a": 5.817, "c": 14.337}, "sites": [["Bi", "3a", 0, 0, 0], ["Bi", "3a", 0, 0, 0.4938], ["Cd", "3a", 0, 0, 0.2244], ["Tc", "3a", 0, 0, 0.708], ["O", "9b", 0.0776, 0.339, 0.7745], ["O", "9b", 0.0909, 0.7033, 0.2811]], "relaxed_in": "r²SCAN", "starting_structure": "a calculated one from the Alexandria database"}, "ground_state": {"method": "r²SCAN", "program": "dft", "energy_above_hull_meV_per_atom": 40, "magnetic_order": "antiferromagnetic"}, "notes_on_the_results": {"notes": ["Every transition is moved up by 0.98 eV, which makes the least direct gap 2.59 eV, as in HSE06. The band gap in HSE06 is 2.54 eV, and without phonons nothing is absorbed between the two.", "The transition across r²SCAN's least direct gap is forbidden or nearly so: its Kane energy 2|p|²/m is under 0.01 eV. The first transition at that point whose mean Kane energy is 1 eV or more lies 1.51 eV higher.", "Some polarisation reaches 1 per μm at 2.74 eV, and at 2.84 eV all of them do, a spread of 0.11 eV. By axis, it is first reached at 2.79 eV across c and 2.81 eV along c.", "Up to 10 eV, the mean ε₂, smoothed by 0.1 eV, has peaks of 2.6 at 3.3 eV, 7.9 at 5.8 eV and 7.7 at 7.4 eV.", "The mean index rises by 0.1626 from 656 to 486 nm, for an Abbe number of 9.9, which doesn't count, since the crystal absorbs at or near those wavelengths.", "Sunlight (AM1.5G) offers 5.7 mA/cm² above the band gap of 2.54 eV, of which a film 500 nm thick on a mirror, with no reflection at its front, absorbs 3.6. With only the radiative loss of a perfect absorber with that gap, a film's efficiency would be 7.4%.", "The order of its spins splits polarisations that the given structure makes alike, so the spread of the onsets is unsure, and the birefringence may owe something to that order.", "The remaining notes are on the crystal's structure and ground state.", "Without a U, the gap in r²SCAN of a compound with moments on an open d shell can be several times too narrow."]}, "run_times": {"this_property": ["HSE06 single point with band energies (20 atoms, 24 k-points, bands at 5 k-points, spin-polarised): 2.5 min on 16 vCPUs (Intel Xeon).", "r²SCAN single point with independent-particle optics (20 atoms, 162 k-points, 172 bands, k·p interpolation between the k-points, spin-polarised): 5.4 min on 16 vCPUs (Intel Xeon).", "r²SCAN single point with independent-particle optics (20 atoms, 162 k-points, 1 k-point for the optics, 39 empty bands, spin-polarised): 2.7 min on 16 vCPUs (Intel Xeon).", "Together these used 2.8 vCPU-hours."]}}